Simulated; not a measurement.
{"formula": "Rb2PdSe16", "space_group": "P-4b2", "property": "electric field gradients and quadrupole couplings", "method": {"name": "r²SCAN+rVV10", "program": "dft", "known_error": "In our tests on 74 crystals, 83 quadrupole couplings of various elements lay typically 10% from the measured ones, and within 25% four times in five, though small ones can be far off."}, "notes": ["The gradients are for atoms at rest. Vzz is the tensor's principal value of largest size. A coupling is the size of eQVzz/h, for the isotope's tabulated quadrupole moment Q (Stone, IAEA, INDC(NDS)-0833, 2021). A site's number counts its element's sites in the structure's order.", "The remaining notes are on the crystal's structure and ground state.", "The gap in r²SCAN+rVV10 is typically 20 to 30% too narrow, by our tests."], "values": {"sites": {"Rb1": {"Vzz_1e21_V_per_m2": -2.54, "asymmetry": 0.0, "Vzz_axis": "along c (towards a neighbouring Pd)", "isotope": "87Rb", "quadrupole_coupling_size_MHz": 8.21, "highest_NQR_line_MHz": 4.1}, "Rb2": {"Vzz_1e21_V_per_m2": -1.52, "asymmetry": 0.07, "Vzz_axis": "along c", "isotope": "87Rb", "quadrupole_coupling_size_MHz": 4.9, "highest_NQR_line_MHz": 2.45}, "Pd": {"Vzz_1e21_V_per_m2": null}, "Se1": {"Vzz_1e21_V_per_m2": 48.4, "asymmetry": 0.56}, "Se2": {"Vzz_1e21_V_per_m2": -54.9, "asymmetry": 0.36}, "Se3": {"Vzz_1e21_V_per_m2": -59.1, "asymmetry": 0.3}, "Se4": {"Vzz_1e21_V_per_m2": -49.9, "asymmetry": 0.46}}}, "structure": {"cell": {"a": 12.687, "c": 6.873}, "sites": [["Rb", "2a", 0, 0, 0], ["Rb", "2d", 0, 0.5, 0.5], ["Pd", "2b", 0, 0, 0.5], ["Se", "8i", 0.0346, 0.1886, 0.4667], ["Se", "8i", 0.0777, 0.6923, 0.09], ["Se", "8i", 0.0813, 0.3062, 0.9079], ["Se", "8i", 0.2016, 0.7875, 0.6316]], "relaxed_in": "r²SCAN+rVV10", "starting_structure": "a calculated one from the Materials Project"}, "ground_state": {"method": "r²SCAN+rVV10", "program": "dft", "energy_above_hull_meV_per_atom": 0, "magnetic_order": "none"}, "notes_on_the_results": {"notes": ["In 10²¹ V/m², Vzz comes out as −4.65 (asymmetry 0.00) at Pd. That isn't given as a value, since it's what is left of large parts that cancel, on which our codes have disagreed."]}, "run_times": {"this_property": ["r²SCAN+rVV10 single point with electric field gradients (38 atoms, 54 k-points): 81 s on 16 vCPUs (Intel Xeon)."]}}